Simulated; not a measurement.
{"formula": "Fe3Co4", "space_group": "Cm", "property": "Bader charges", "method": {"name": "r²SCAN, with Bader's analysis of the density", "program": "our DFT code", "known_error": "In our tests on over 100 crystals, our DFT code's and VASP's mean charges of an element differed by 0.01 e in the median, and by about 0.3 e at most, in perchlorates, where our DFT code's match a calculation with all the electrons."}, "notes": ["A Bader charge is not an oxidation state: in a salt it's usually smaller, and in an alloy it also counts how the atoms share the space.", "Our own script averages the atoms' charges, and gives any maximum of the density on a bond between two like atoms of a non-metal or metalloid to those atoms.", "Electrons between the atoms, as in an electride, count as an atom's unless the density has a maximum there.", "The remaining notes are on the crystal's structure and ground state.", "r²SCAN puts the magnetic metals Cr, Fe and Co too low in energy beside many of their compounds, so one that has been made can seem unstable, most of all where that element is among its competing phases.", "r²SCAN can give a metal moments that are too large, or that the real one lacks, and can choose the wrong order."], "caution": "The crystal's structure or ground state is in some doubt; see the notes after the results.", "values": {"mean_charges_e": {"Fe": 0.17, "Co": -0.13}, "mean_basin_volumes_Å3": {"Fe": 11.0, "Co": 11.5}}, "structure": {"cell": {"a": 8.473, "b": 3.994, "c": 4.707, "beta": 95.65}, "sites": [["Fe", "2a", 0, 0, 0], ["Fe", "2a", 0.1413, 0, 0.5627], ["Fe", "2a", 0.4293, 0, 0.7048], ["Co", "2a", 0.2853, 0, 0.1353], ["Co", "2a", 0.5721, 0, 0.2774], ["Co", "2a", 0.7133, 0, 0.8499], ["Co", "2a", 0.8566, 0, 0.4204]], "relaxed_in": "r²SCAN", "starting_structure": "a calculated one from the Alexandria database"}, "ground_state": {"method": "r²SCAN", "program": "our DFT code", "energy_above_hull_meV_per_atom": 71, "magnetic_order": "ferromagnetic"}, "notes_on_the_results": {"notes": ["The remaining notes are on the crystal's structure and ground state.", "The crystal lies 71 meV per atom above another structure of this formula, one from Alexandria in space group I4/mmm."]}, "run_times": {"this_property": ["Our DFT code, r²SCAN single point with Bader charges (7 atoms, 1,200 k-points, spin-polarised): 2.9 min on 16 vCPUs (Intel Xeon)."]}}